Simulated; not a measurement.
{"material": "amorphous Al₀.₉Ba₀.₁O₁.₄₅ on monolayer MoSe₂", "family": "amorphous insulators on monolayer channels", "design": {"channel": "MoSe2", "host": "Al", "guest": "Ba", "share": 0.1, "nitrogen": 0}, "what": "one periodic stack of amorphous Al₀.₉Ba₀.₁O₁.₄₅ and monolayer MoSe₂, with two interfaces", "formula": "Al52Ba6Mo12H8O88Se24", "method": "A stack is periodic, with one perfect trigonal prismatic sheet of 12 formula units between the two faces of a film of the insulator. The film was melted and quenched alone by the learned potential PET-MAD, with every mass set to 25 u, and four hydrogens on each face, which extra anions balance (two H₂O in an oxide). Restraints kept it within 21 Å, the anions apart, and each hydrogen on an anion near its face. That potential, with D3's dispersion, laid the sheet on the film and set the stack's height. Then r²SCAN+rVV10 relaxed its atoms for up to about eight steps at Γ, and r²SCAN at one other k-point lined up the sheet and the film's middle by the potentials at their atoms. The insulator's edges are medians over 6 cells of the glass alone, which PET-MAD quenched and r²SCAN relaxed. They are from PBE0 with 1/ε∞ of exact exchange, in one snapshot of PET-MAD's zero-point and 300 K vibrations. The sheet is cut from the 2H crystal, as r²SCAN+rVV10 relaxes that. Its edges are the free sheet's in HSE06, each moved as spin–orbit coupling moves r²SCAN's. The code is our DFT code, but for the crystal, the spin–orbit shifts and the glass's ε∞, which are VASP's.", "check_against_measurements": {"summary": "This method failed its check, against 20 barriers for holes by photoemission on MoS₂ and WS₂ of one or more layers. A change of insulator was 1.31 eV off (root mean square), where 0.5 was allowed and predicting no change gives 1.28. The values were 1.0 eV off, and the worst, one each of TiO₂ and ZnO, 2.5 eV. Three changes of channel on silica were 0.95 eV off, against 0.57. Six conduction edges by internal photoemission were from 0.4 eV too low to 1.4 eV too high. These figures are from before hydrogen was tethered to the anions in the melt. The channel's gap, which the barrier for electrons subtracts, is unchecked, as are the density, the permittivity and the bonds.", "properties": {}}, "caveats": ["The barriers rest on the dipoles of the film's faces, which the potential and the assumed amount of hydrogen set, and the standard errors leave that out. The potential feels no long-range field, and nothing keeps a film unpolarised. So a stack's barriers are for the film's middle, between faces whose own can differ by 2 eV. An insulator that is grown on a sheet may meet it quite differently, and its screening of the sheet's gap isn't included.", "A stack has a gap if r²SCAN gives it over 0.3 eV at its one k-point. The others are averaged in, and the mean is unsound if they are the majority.", "By our own rule, a cell is partly crystallised if its cations' strongest Bragg peak is over half a perfect crystal's. Glassy ones have 0.15 to 0.4 of it, and some lie between.", "The hybrid's gaps of these glasses can miss those of real films by about 2 eV either way. Silica's is 9.9 eV against a measured 8.9 (Afanas'ev and Stesmans, 2000).", "The quick quench leaves defects in some films, such as molecules of water, or silicon with under four anions."], "this_stack": {"electron_barrier_ev": 2.027, "hole_barrier_ev": 3.355, "r2scan_gap_at_one_k_point_ev": 1.994}, "mean_of_all_stacks": {"electron_barrier_ev": 2.26, "hole_barrier_ev": 3.121, "percent_with_a_gap": 100.0}, "partly_crystallised": false, "strongest_bragg_peak_of_the_cations": 0.19, "closest_pair_across_without_hydrogen": {"atoms": "Se–O", "angstrom": 3.02}, "hydrogens_on_no_anion": 0, "oxygens_with_two_or_more_hydrogens": 1, "quench_ps": 14.4, "structure_from_learned_potential": {"lattice_angstrom": [[11.46, 0.0, 0.0], [-5.73, 9.924, 0.0], [0.0, 0.0, 26.257]], "sites_fractional": [["Mo", 0.1544, 0.6646, 0.0702], ["Se", 0.8191, 0.3303, 0.0075], ["Se", 0.8198, 0.3304, 0.1335], ["Mo", 0.3191, 0.9968, 0.0714], ["Se", 0.9864, 0.6639, 0.0072], ["Se", 0.9867, 0.6651, 0.1322], ["Mo", 0.1521, 0.1624, 0.0706], ["Se", 0.8173, 0.8285, 0.0076], ["Se", 0.8183, 0.8317, 0.1322], ["Mo", 0.3202, 0.498, 0.0705], ["Se", 0.9865, 0.1636, 0.007], ["Se", 0.9853, 0.1639, 0.1334], ["Mo", 0.4862, 0.8306, 0.0706], ["Se", 0.1533, 0.4974, 0.007], ["Se", 0.1534, 0.4968, 0.1329], ["Mo", 0.4874, 0.3304, 0.0713], ["Se", 0.1528, 0.9958, 0.008], ["Se", 0.1513, 0.9968, 0.1339], ["Mo", 0.6512, 0.6624, 0.0706], ["Se", 0.3211, 0.33, 0.009], ["Se", 0.3189, 0.3303, 0.1336], ["Mo", 0.8184, 0.9976, 0.0699], ["Se", 0.4862, 0.6642, 0.0072], ["Se", 0.4853, 0.6634, 0.1335], ["Mo", 0.6524, 0.1634, 0.0707], ["Se", 0.3201, 0.8324, 0.0079], ["Se", 0.3197, 0.8299, 0.1338], ["Mo", 0.8193, 0.4968, 0.0705], ["Se", 0.485, 0.1632, 0.0082], ["Se", 0.4866, 0.1636, 0.1343], ["Mo", 0.986, 0.831, 0.0701], ["Se", 0.6528, 0.4966, 0.0077], ["Se", 0.6537, 0.4974, 0.1341], ["Mo", 0.9862, 0.3306, 0.0703], ["Se", 0.6518, 0.9973, 0.0071], ["Se", 0.653, 0.9974, 0.1336], ["O", 0.2721, 0.4975, 0.393], ["O", 0.3546, 0.27, 0.5505], ["O", 0.6246, 0.9641, 0.4002], ["O", 0.8173, 0.7119, 0.8372], ["Ba", 0.6523, 0.4499, 0.3576], ["O", 0.0675, 0.764, 0.5903], ["O", 0.7959, 0.4594, 0.8463], ["Al", 0.5458, 0.9233, 0.3404], ["Ba", 0.8485, 0.0173, 0.6348], ["O", 0.2111, 0.1747, 0.4657], ["Al", 0.9134, 0.4997, 0.7033], ["Al", 0.8626, 0.5691, 0.4604], ["Al", 0.3903, 0.4441, 0.543], ["Al", 0.364, 0.3047, 0.8872], ["Al", 0.0482, 0.7955, 0.6538], ["Al", 0.38, 0.2902, 0.4506], ["O", 0.069, 0.6631, 0.6826], ["Al", 0.1614, 0.9156, 0.8172], ["Al", 0.4406, 0.337, 0.7692], ["O", 0.3279, 0.0047, 0.8293], ["Al", 0.8661, 0.3022, 0.4919], ["Al", 0.7153, 0.6767, 0.5806], ["O", 0.1519, 0.8808, 0.7487], ["O", 0.864, 0.4538, 0.506], ["O", 0.3575, 0.4291, 0.6177], ["O", 0.8032, 0.4523, 0.281], ["O", 0.4767, 0.404, 0.7102], ["O", 0.4235, 0.4575, 0.474], ["O", 0.0108, 0.5394, 0.2325], ["O", 0.5732, 0.3661, 0.6089], ["O", 0.0736, 0.3427, 0.641], ["O", 0.1003, 0.1493, 0.5813], ["O", 0.4256, 0.0116, 0.4451], ["O", 0.2958, 0.3111, 0.8162], ["O", 0.0178, 0.4498, 0.3341], ["O", 0.6363, 0.623, 0.6416], ["Al", 0.6188, 0.9039, 0.7877], ["Al", 0.7867, 0.8055, 0.2801], ["Ba", 0.0492, 0.0266, 0.3824], ["O", 0.8541, 0.3972, 0.6391], ["Al", 0.8667, 0.8781, 0.8503], ["Al", 0.1961, 0.6686, 0.8455], ["O", 0.1334, 0.2679, 0.3509], ["O", 0.672, 0.9781, 0.7275], ["O", 0.5369, 0.2607, 0.7956], ["O", 0.5775, 0.9581, 0.5129], ["Al", 0.9203, 0.6182, 0.2629], ["O", 0.7748, 0.5259, 0.6873], ["Al", 0.9009, 0.6225, 0.8256], ["Al", 0.5544, 0.8674, 0.4577], ["Al", 0.3586, 0.6695, 0.7465], ["O", 0.9041, 0.5482, 0.4005], ["O", 0.3951, 0.9371, 0.3469], ["O", 0.1636, 0.8911, 0.4214], ["O", 0.4212, 0.4844, 0.3087], ["O", 0.9792, 0.3276, 0.4393], ["O", 0.8914, 0.2378, 0.2592], ["Al", 0.1563, 0.1667, 0.7803], ["O", 0.2435, 0.7059, 0.7802], ["Al", 0.1826, 0.3176, 0.5991], ["O", 0.5001, 0.7175, 0.7864], ["Al", 0.9689, 0.6121, 0.5538], ["Al", 0.7625, 0.6752, 0.691], ["O", 0.2013, 0.6996, 0.3794], ["Al", 0.2828, 0.0197, 0.7122], ["O", 0.7871, 0.8405, 0.5582], ["O", 0.5639, 0.579, 0.5459], ["O", 0.5244, 0.3388, 0.8957], ["Al", 0.534, 0.9566, 0.6919], ["Al", 0.4994, 0.4497, 0.6493], ["Al", 0.8263, 0.0936, 0.2962], ["O", 0.7252, 0.7294, 0.7432], ["O", 0.0797, 0.7415, 0.8424], ["O", 0.8354, 0.0384, 0.4638], ["O", 0.565, 0.4965, 0.8087], ["O", 0.7238, 0.8688, 0.8256], ["O", 0.0628, 0.5366, 0.5736], ["O", 0.5811, 0.0222, 0.815], ["O", 0.8939, 0.2546, 0.5522], ["O", 0.6226, 0.7566, 0.2488], ["O", 0.4639, 0.7417, 0.3351], ["Al", 0.523, 0.9844, 0.571], ["O", 0.3937, 0.3129, 0.3854], ["Al", 0.0849, 0.8698, 0.4793], ["Ba", 0.8589, 0.2685, 0.818], ["O", 0.0204, 0.7121, 0.3116], ["Al", 0.3059, 0.3859, 0.3563], ["O", 0.5373, 0.1397, 0.5513], ["Al", 0.1907, 0.1357, 0.5298], ["O", 0.3283, 0.4438, 0.8946], ["O", 0.2825, 0.1546, 0.7446], ["O", 0.8825, 0.9737, 0.2929], ["Ba", 0.169, 0.5454, 0.4794], ["O", 0.5167, 0.2742, 0.481], ["Al", 0.4746, 0.0805, 0.7935], ["O", 0.7169, 0.2004, 0.4561], ["Al", 0.9192, 0.3916, 0.2763], ["O", 0.3173, 0.7416, 0.8914], ["O", 0.4075, 0.7874, 0.6974], ["O", 0.6678, 0.1842, 0.8959], ["O", 0.0131, 0.6963, 0.494], ["O", 0.0671, 0.0072, 0.821], ["O", 0.0714, 0.2232, 0.7432], ["O", 0.857, 0.7246, 0.2391], ["Al", 0.5503, 0.1293, 0.4807], ["O", 0.2539, 0.5124, 0.7193], ["O", 0.0568, 0.2265, 0.8553], ["O", 0.9464, 0.5995, 0.7642], ["Al", 0.5894, 0.5986, 0.4776], ["O", 0.6506, 0.9963, 0.2907], ["Al", 0.3324, 0.6626, 0.3801], ["Al", 0.7443, 0.4559, 0.6253], ["O", 0.4441, 0.0374, 0.7241], ["Al", 0.0344, 0.61, 0.3572], ["Al", 0.6239, 0.3976, 0.8419], ["O", 0.8663, 0.1645, 0.361], ["O", 0.696, 0.6862, 0.3271], ["Al", 0.808, 0.8913, 0.4925], ["O", 0.1907, 0.9803, 0.5315], ["O", 0.8101, 0.5876, 0.5795], ["Al", 0.0734, 0.1001, 0.8865], ["Al", 0.0959, 0.3683, 0.7119], ["O", 0.9462, 0.8857, 0.4694], ["Al", 0.6411, 0.6774, 0.7988], ["Al", 0.1148, 0.7119, 0.7471], ["O", 0.9071, 0.8076, 0.6629], ["Ba", 0.2922, 0.6401, 0.6233], ["Al", 0.3065, 0.8781, 0.4103], ["Al", 0.0242, 0.3228, 0.3736], ["O", 0.6355, 0.7683, 0.4669], ["Al", 0.1953, 0.3884, 0.8488], ["O", 0.9607, 0.3896, 0.7294], ["Al", 0.508, 0.2732, 0.5503], ["Al", 0.226, 0.9082, 0.5839], ["O", 0.5976, 0.995, 0.6295], ["O", 0.2123, 0.9538, 0.6506], ["Al", 0.9639, 0.3748, 0.5989], ["O", 0.9294, 0.9617, 0.9061], ["O", 0.2311, 0.1604, 0.9097], ["O", 0.3506, 0.8694, 0.5783], ["O", 0.1306, 0.4943, 0.8443], ["O", 0.3875, 0.7635, 0.4365], ["Al", 0.7795, 0.1089, 0.4196], ["O", 0.7134, 0.5709, 0.4559], ["Al", 0.5354, 0.6512, 0.3055], ["O", 0.2293, 0.4279, 0.5455], ["H", 0.6104, 0.8342, 0.2438], ["H", 0.8468, 0.7369, 0.203], ["H", 0.1042, 0.5825, 0.2235], ["H", 0.3312, 0.8969, 0.3195], ["H", 0.3489, 0.5092, 0.9212], ["H", 0.6104, 0.1005, 0.8773], ["H", 0.3717, 0.8382, 0.8906], ["H", 0.6096, 0.2174, 0.9082]]}, "structure_after_r2scan": {"lattice_angstrom": [[11.46, 0.0, 0.0], [-5.73, 9.924, 0.0], [0.0, 0.0, 26.257]], "sites_fractional": [["Mo", 0.1451, 0.6548, 0.0699], ["Se", 0.8111, 0.3211, 0.0072], ["Se", 0.8112, 0.3208, 0.1338], ["Mo", 0.3104, 0.9879, 0.0712], ["Se", 0.9774, 0.6542, 0.0064], ["Se", 0.9781, 0.6557, 0.1322], ["Mo", 0.1438, 0.1533, 0.0705], ["Se", 0.8085, 0.8189, 0.0069], ["Se", 0.8097, 0.8218, 0.1322], ["Mo", 0.3115, 0.4881, 0.0703], ["Se", 0.9786, 0.155, 0.0067], ["Se", 0.977, 0.1542, 0.1335], ["Mo", 0.4783, 0.8214, 0.0702], ["Se", 0.1446, 0.4879, 0.0066], ["Se", 0.1454, 0.4876, 0.1329], ["Mo", 0.4791, 0.321, 0.0713], ["Se", 0.1443, 0.9868, 0.0072], ["Se", 0.1426, 0.987, 0.1341], ["Mo", 0.6427, 0.6525, 0.0705], ["Se", 0.3131, 0.3207, 0.0087], ["Se", 0.3107, 0.3207, 0.1339], ["Mo", 0.8106, 0.9885, 0.0696], ["Se", 0.4778, 0.6544, 0.0066], ["Se", 0.4768, 0.6539, 0.1336], ["Mo", 0.6444, 0.1541, 0.0705], ["Se", 0.3116, 0.8232, 0.0074], ["Se", 0.3114, 0.8205, 0.1338], ["Mo", 0.8107, 0.4873, 0.0703], ["Se", 0.4768, 0.154, 0.0077], ["Se", 0.4784, 0.1539, 0.1344], ["Mo", 0.9774, 0.8215, 0.0697], ["Se", 0.644, 0.4867, 0.0072], ["Se", 0.6451, 0.4878, 0.1344], ["Mo", 0.9779, 0.3211, 0.0703], ["Se", 0.6439, 0.9883, 0.0063], ["Se", 0.6449, 0.9878, 0.1336], ["O", 0.2563, 0.4833, 0.3892], ["O", 0.3595, 0.2733, 0.5462], ["O", 0.6407, 0.9621, 0.4046], ["O", 0.8131, 0.7142, 0.836], ["Ba", 0.6605, 0.4494, 0.3564], ["O", 0.0661, 0.7708, 0.5909], ["O", 0.791, 0.4612, 0.8454], ["Al", 0.5615, 0.9206, 0.3455], ["Ba", 0.8378, 0.0279, 0.6103], ["O", 0.211, 0.1808, 0.4622], ["Al", 0.9125, 0.5057, 0.7035], ["Al", 0.8676, 0.5714, 0.4598], ["Al", 0.3942, 0.448, 0.5414], ["Al", 0.3583, 0.3074, 0.8884], ["Al", 0.0451, 0.8014, 0.6544], ["Al", 0.3788, 0.2971, 0.4475], ["O", 0.0676, 0.6696, 0.6826], ["Al", 0.156, 0.9185, 0.818], ["Al", 0.4364, 0.3398, 0.7694], ["O", 0.3214, 0.0095, 0.8307], ["Al", 0.8728, 0.3029, 0.492], ["Al", 0.7196, 0.673, 0.5786], ["O", 0.1483, 0.8855, 0.7493], ["O", 0.8723, 0.4557, 0.504], ["O", 0.3606, 0.43, 0.6158], ["O", 0.8119, 0.4528, 0.282], ["O", 0.4758, 0.4026, 0.7094], ["O", 0.4257, 0.4628, 0.4712], ["O", 0.0165, 0.536, 0.2326], ["O", 0.5718, 0.3622, 0.6076], ["O", 0.0785, 0.351, 0.6408], ["O", 0.1037, 0.1601, 0.5779], ["O", 0.4566, 0.9828, 0.4558], ["O", 0.2907, 0.3132, 0.8177], ["O", 0.0243, 0.4491, 0.3348], ["O", 0.6357, 0.6215, 0.6389], ["Al", 0.611, 0.9075, 0.7909], ["Al", 0.7945, 0.8039, 0.28], ["Ba", 0.0729, 0.0258, 0.3745], ["O", 0.8559, 0.3996, 0.6395], ["Al", 0.8604, 0.8786, 0.8508], ["Al", 0.191, 0.6696, 0.845], ["O", 0.1379, 0.2617, 0.3446], ["O", 0.6667, 0.9905, 0.733], ["O", 0.5313, 0.2636, 0.7969], ["O", 0.5835, 0.9173, 0.529], ["Al", 0.929, 0.6174, 0.2621], ["O", 0.7724, 0.5279, 0.6863], ["Al", 0.8964, 0.6244, 0.8253], ["Al", 0.5537, 0.8735, 0.464], ["Al", 0.3567, 0.6762, 0.7461], ["O", 0.9148, 0.5555, 0.4001], ["O", 0.4164, 0.9443, 0.3541], ["O", 0.1946, 0.9042, 0.4267], ["O", 0.4227, 0.4877, 0.3059], ["O", 0.986, 0.3247, 0.44], ["O", 0.8974, 0.235, 0.2612], ["Al", 0.1527, 0.1708, 0.7813], ["O", 0.2397, 0.7093, 0.7798], ["Al", 0.1856, 0.3257, 0.5987], ["O", 0.4942, 0.721, 0.7873], ["Al", 0.9731, 0.6192, 0.5546], ["Al", 0.7585, 0.6777, 0.6898], ["O", 0.2109, 0.7013, 0.3796], ["Al", 0.2791, 0.0254, 0.7134], ["O", 0.8036, 0.8307, 0.5511], ["O", 0.5682, 0.5772, 0.5435], ["O", 0.52, 0.3447, 0.8966], ["Al", 0.5342, 0.9678, 0.6947], ["Al", 0.4998, 0.4494, 0.6486], ["Al", 0.8395, 0.0932, 0.2988], ["O", 0.7117, 0.7244, 0.7415], ["O", 0.0756, 0.7436, 0.8418], ["O", 0.8429, 0.0457, 0.4729], ["O", 0.5586, 0.4989, 0.8087], ["O", 0.7175, 0.8688, 0.8262], ["O", 0.0678, 0.5446, 0.5742], ["O", 0.572, 0.0232, 0.8196], ["O", 0.8993, 0.2605, 0.5537], ["O", 0.6325, 0.7684, 0.251], ["O", 0.4725, 0.7396, 0.338], ["Al", 0.5229, 0.9878, 0.5722], ["O", 0.3962, 0.3136, 0.3822], ["Al", 0.0885, 0.8742, 0.4777], ["Ba", 0.8517, 0.2666, 0.8164], ["O", 0.03, 0.7129, 0.3108], ["Al", 0.3073, 0.383, 0.3515], ["O", 0.5521, 0.1462, 0.5457], ["Al", 0.1911, 0.1437, 0.5265], ["O", 0.3199, 0.4443, 0.8959], ["O", 0.2784, 0.1603, 0.7451], ["O", 0.8937, 0.9712, 0.2943], ["Ba", 0.1672, 0.5473, 0.4797], ["O", 0.5114, 0.2698, 0.4758], ["Al", 0.4693, 0.0838, 0.7962], ["O", 0.724, 0.2, 0.4556], ["Al", 0.9263, 0.3899, 0.2769], ["O", 0.3108, 0.7396, 0.8915], ["O", 0.4087, 0.7967, 0.6976], ["O", 0.6638, 0.1925, 0.8974], ["O", 0.0135, 0.7016, 0.4944], ["O", 0.0628, 0.011, 0.8212], ["O", 0.073, 0.2363, 0.7464], ["O", 0.8622, 0.7216, 0.239], ["Al", 0.5589, 0.1432, 0.4763], ["O", 0.256, 0.5213, 0.7167], ["O", 0.0491, 0.228, 0.8576], ["O", 0.9424, 0.605, 0.7636], ["Al", 0.594, 0.6018, 0.4754], ["O", 0.6627, 0.9941, 0.2948], ["Al", 0.3358, 0.654, 0.3804], ["Al", 0.7428, 0.4529, 0.6253], ["O", 0.4394, 0.0429, 0.7266], ["Al", 0.0437, 0.6108, 0.3565], ["Al", 0.619, 0.4014, 0.8426], ["O", 0.8807, 0.1624, 0.3635], ["O", 0.7009, 0.6809, 0.3259], ["Al", 0.814, 0.886, 0.4866], ["O", 0.1842, 0.9857, 0.5308], ["O", 0.8102, 0.5817, 0.5785], ["Al", 0.0671, 0.1017, 0.8878], ["Al", 0.0973, 0.3764, 0.7122], ["O", 0.9523, 0.8871, 0.4581], ["Al", 0.6345, 0.6797, 0.7984], ["Al", 0.1114, 0.7168, 0.7473], ["O", 0.9016, 0.8087, 0.6617], ["Ba", 0.303, 0.6534, 0.6221], ["Al", 0.3226, 0.8698, 0.4151], ["Al", 0.0416, 0.3265, 0.3741], ["O", 0.6423, 0.7702, 0.4633], ["Al", 0.1875, 0.389, 0.8498], ["O", 0.9628, 0.3986, 0.7294], ["Al", 0.5111, 0.2736, 0.5478], ["Al", 0.2212, 0.9183, 0.5848], ["O", 0.5946, 0.012, 0.6322], ["O", 0.2082, 0.9622, 0.6514], ["Al", 0.9694, 0.3837, 0.5999], ["O", 0.9243, 0.9606, 0.9066], ["O", 0.2252, 0.1624, 0.9105], ["O", 0.3488, 0.8849, 0.5785], ["O", 0.1245, 0.4953, 0.8429], ["O", 0.3924, 0.7499, 0.4378], ["Al", 0.7959, 0.1084, 0.4223], ["O", 0.7147, 0.5662, 0.4549], ["Al", 0.5424, 0.653, 0.3043], ["O", 0.2343, 0.4344, 0.5442], ["H", 0.6284, 0.8526, 0.2534], ["H", 0.8523, 0.734, 0.2028], ["H", 0.1069, 0.5745, 0.2199], ["H", 0.3546, 0.9144, 0.3257], ["H", 0.3447, 0.5137, 0.9212], ["H", 0.6043, 0.1057, 0.8808], ["H", 0.3647, 0.8361, 0.893], ["H", 0.6063, 0.2265, 0.9099]]}, "definitions": "The barrier for holes is the channel's valence edge less the insulator's, and that for electrons is the insulator's conduction edge less the channel's. By our own rule, the glass's valence edge passes over one filled level for every 20 anions, which in oxides usually puts it 0.2 to 0.7 eV under the highest, and with nitrogen can put it further. Its conduction edge passes over up to as many empty levels that are spread over fewer than ten atoms.", "run_times": ["r²SCAN and HSE06 on the channel in our DFT code, 2 runs (3 to 12 atoms): 10 to 58 s each on 16 vCPUs (AMD EPYC).", "melt, quench and vibrations of the glass with PET-MAD, 6 runs (120 atoms): 1,122 to 2,583 s each on 4 vCPUs (AMD EPYC, Intel Xeon).", "r²SCAN relaxation of the glass in our DFT code, 6 runs (120 atoms): 113 to 193 s each on 16 vCPUs (AMD EPYC, Intel Xeon).", "levels of the glass in our DFT code, once with HSE06 and twice with dielectric-dependent PBE0, 6 runs (120 atoms): 149 to 321 s each on 16 vCPUs (AMD EPYC, Intel Xeon).", "melt and quench of the film with PET-MAD, 16 runs (154 atoms): 941 to 3,355 s each on 4 vCPUs (AMD EPYC, Intel Xeon).", "relaxation of the sheet on the film with PET-MAD and D3, 16 runs (190 atoms): 416 to 954 s each on 4 vCPUs (AMD EPYC, Intel Xeon).", "r²SCAN+rVV10 relaxation of the stack in our DFT code, 16 runs (190 atoms): 68 to 245 s each on 16 vCPUs (AMD EPYC, Intel Xeon)."]}